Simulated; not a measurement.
{"formula": "CdReO4F", "space_group": "C2/m", "property": "effective masses", "method": {"name": "r²SCAN without spin–orbit coupling or phonons, as the bare bands' conductivity masses, averaged over each edge's carriers at 300 K", "program": "The DFT code and BoltzTraP2 26.3.1"}, "notes": ["A carrier's mass is the harmonic mean over directions.", "The distance to the next band is the least at one k-point, among the states within 0.1 eV of the edge.", "Spin–orbit coupling on its heavy atoms can change the masses markedly.", "Coordinates of k are in the reciprocal axes of the conventional cell.", "The remaining notes are on the crystal's structure and ground state.", "The gap in r²SCAN is typically 20 to 30% too narrow, by our tests."], "caution": "Some of these results are doubtful; see the notes after them.", "structure": {"cell": {"a": 8.977, "b": 7.446, "c": 7.389, "beta": 109.11}, "sites": [["Cd", "4i", 0.1815, 0, 0.156], ["Re", "4i", 0.3552, 0, 0.7245], ["O", "4i", 0.2332, 0, 0.4891], ["O", "4i", 0.4508, 0, 0.2704], ["O", "8j", 0.173, 0.3096, 0.1573], ["F", "4i", 0.0632, 0, 0.8494]], "relaxed_in": "r²SCAN", "starting_structure": "a calculated one from the Alexandria database"}, "values": {"electron_mass_mₑ": 6.5, "electron_masses_by_direction_mₑ": {"along b": 3.9, "at 17° from [101]": 6.7, "at 5° from [10−1]": 19}, "electron_density_of_states_mass_mₑ": 9.6, "effective_density_of_conduction_states_at_300_K_per_cm3": 7.5e+20, "conduction_bottom_at": "near k = (0.47, 0, −0.1)", "distance_to_the_next_conduction_band_eV": 0.1, "hole_mass_mₑ": 3.5, "hole_masses_by_direction_mₑ": {"along a": 1.4, "along b": 9.0, "normal to the ab plane": 25}, "hole_density_of_states_mass_mₑ": 6.9, "effective_density_of_valence_states_at_300_K_per_cm3": 4.5e+20, "valence_top_at": "zone-boundary point k = (0, 0, 0.5)", "distance_to_the_next_valence_band_eV": 0.01}, "ground_state": {"method": "r²SCAN", "program": "dft", "energy_above_hull_meV_per_atom": 53, "magnetic_order": "none"}, "notes_on_the_results": {"notes": ["HSE06 puts the valence top at Γ, so the holes' masses may differ from these."], "on_the_method": {"known_error": "We have no test on bands as narrow as its electrons' and holes', whose masses depend strongly on the functional, and whose real carriers often hop as small polarons."}}, "run_times": {"this_property": ["r²SCAN single point with band energies, 5 runs (14 atoms, 45 k-points): from 7 s (bands at 320 k-points) to 28 s (bands at 290 k-points) on 16 vCPUs, summing to 81 s.", "r²SCAN single point with band energies (14 atoms, 45 k-points, bands at 1 k-point): 8 s on 4 vCPUs (Intel Xeon).", "BoltzTraP2, band interpolation and Boltzmann transport (14 atoms, 9 bands, 572 irreducible k-points): 7 s on 4 vCPUs (AMD EPYC).", "Together these used 23 vCPU-minutes."]}}